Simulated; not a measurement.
{"formula": "Y2O3", "space_group": "Ia-3", "property": "point defect", "of": {"defect": "Sn on Y's site", "site": ["Y", "8a", 0, 0, 0]}, "method": {"name": "DD-RSH-CAM supercell at one k-point, with the atoms relaxed from where r²SCAN left them after a search in PBEsol, and corrected for its size, with r²SCAN's changes of energy in a larger supercell of 160 atoms", "program": "VASP 6.6.1, with our DFT code for the band gap and the permittivities, and pydefect 0.10.1 for the correction", "known_error": "Seventeen donors' levels were 0.19 eV from measured ones on average, but the six deeper than 0.1 eV were 0.4 off and the worst 1.7; those tests had no larger supercell and no relaxation in the hybrid. This method failed a later check on impurities of many sorts, though it would have passed without the cases in Ge. It missed 6 of 24 measured levels, and we allowed at most a fifth. With each missed one put at a band edge, it was off by 19% of the gap on average, and a guess of mid-gap by 28%. That leaves out 82 more, which it hadn't settled or hadn't been run for. Of the 17 in hosts other than Ge it missed 3, and was off by 14%, against that guess's 25%."}, "notes": ["Only the nearest neighbours are listed, so longer bonds may be left out. An element's sites are numbered in the order in which the structure lists them.", "The remaining notes are on the crystal's structure and ground state.", "The gap in r²SCAN is typically 20 to 30% too narrow, by our tests."], "caution": "The crystal's structure or ground state is in some doubt; see the notes after the results.", "values": {"host_band_gap_eV": 7.06, "stable_charges": [1, -1, -2, -3], "transition_levels": [{"charges": "+1/-1", "above_valence_band_eV": 5.09, "below_conduction_band_eV": 1.96}, {"charges": "-1/-2", "above_valence_band_eV": 6.34, "below_conduction_band_eV": 0.72}, {"charges": "-2/-3", "above_valence_band_eV": 6.42, "below_conduction_band_eV": 0.63}], "capture_of_a_carrier": {"charge_before": -2, "captures": "hole", "zero_phonon_line_eV": 6.34, "relaxation_energy_eV": 1.47, "mean_phonon_energy_meV": 42, "huang_rhys_factor": 35.2, "classical_barrier_to_nonradiative_capture_eV": 4.03, "emission_peak_if_radiative_eV": 4.87, "emission_width_at_300_K_eV": 0.71}}, "structure": {"cell": {"a": 10.61}, "sites": [["Y", "8a", 0, 0, 0], ["Y", "24d", 0.2826, 0, 0.25], ["O", "48e", 0.0983, 0.1408, 0.6299]], "relaxed_in": "r²SCAN", "starting_structure": "a measured one from the Crystallography Open Database"}, "ground_state": {"method": "r²SCAN", "program": "our DFT code", "energy_above_hull_meV_per_atom": 0, "magnetic_order": "none"}, "notes_on_the_results": {"notes": ["Charges from +1 to −3 were calculated, in a supercell of 80 atoms whose images lie 10.6 Å apart. There, at one mean-value k-point, away from Γ, VASP relaxed 31 defect structures with PBEsol, and then, with r²SCAN, the best at each charge that the defect held. A relaxation stops, often at its first step in the second functional, once it is predicted to gain under 4 meV more in the first or 8 meV in the second, and that gain is counted. One that runs out of steps may have up to 50 meV left. The size correction (after Kumagai and Oba) uses a static permittivity of 12.8. Each of two sites of Y had its own search through the charges. The numbers here are for the site Y1, on which the defect costs least in r²SCAN, to within 0.05 eV, at a charge of −1.", "VASP then relaxed the perfect cell and five of the defect's structures in DD-RSH-CAM, on the same lattice. The perfect cell's atoms moved by up to 0.02 Å, which gained 0.07 eV, and the defect's structures were given the same moves beforehand. The valence-band top is the perfect cell's highest level, moved by r²SCAN's step from its k-point to the true top, and the gap of 7.1 eV is DD-RSH-CAM's by our DFT code. DD-RSH-CAM's share of exact exchange falls from 100% at short range to 27% at long range, which is the inverse of the crystal's electronic permittivity, and is half way between at 0.3 Å.", "With r²SCAN, VASP also relaxed the states that are stable or nearly so in a larger supercell, of 160 atoms whose images lie 15.0 Å apart, and corrected them likewise. That changed their energies by +0.01 eV at +1, 0.00 eV at 0, 0.00 eV at −1, −0.08 eV at −2 and −0.14 eV at −3. DD-RSH-CAM wasn't run in that cell, and its energies at those charges are given the same changes.", "As the Fermi level rises through the gap, the defect's charge goes from +1 to −1, then −2, then −3. (+1/−1) lies 5.09 eV above the valence-band top and 1.96 eV below the conduction-band bottom. It takes more than one electron at once (negative U), and there the charge 0 lies 0.52 eV higher. (−1/−2) lies 6.34 eV above the valence-band top and 0.72 eV below the conduction-band bottom. (−2/−3) lies 6.42 eV above the valence-band top and 0.63 eV below the conduction-band bottom.", "Counting from the valence-band top, the study from r²SCAN's energies, in HSE06's gap of 5.7 eV, has (+1/−1) at 4.01 eV; (−1/−2) at 5.34 eV; (−2/−3) at 5.46 eV. That puts (+1/−1) 1.64 eV, (−1/−2) 0.31 eV and (−2/−3) 0.19 eV below HSE06's conduction-band bottom.", "At a charge of +1, it has 6 O at 2.11 Å, where Y had 6 O at 2.28 Å. At a charge of −1, it has 6 O at 2.44 to 2.49 Å, where Y had 6 O at 2.28 Å. At a charge of −2, with one unpaired electron and 49% of the atoms' spin on one Sn, it has 6 O at 2.38 to 2.89 Å, where Y had 6 O at 2.28 Å, and lies 0.5 Å off the site. At a charge of −3, it has 3 O at 2.39 Å, where Y had 6 O at 2.28 Å (of which 3 O are now 3.18 Å away), and lies 0.8 Å off the site.", "The defect's own relaxation in DD-RSH-CAM gained 0.02 eV at +1, 0.00 eV at 0, 0.01 eV at −1, 0.06 eV at −2 and 0.07 eV at −3.", "At a charge of −2 the defect can capture a hole from the valence-band top, which frees 6.34 eV. The atoms then move, by 5.8 amu^½ Å in mass-weighted distance, and give 1.47 eV to phonons, so the emission peaks at 4.87 eV. Of that relaxation, 0.34 eV is the correction for the cell's size, mostly for the ions' polarisation beyond it. The motion and its forces are only those within the cell. By the forces that set off that motion, the phonons' mean energy is 42 meV, and so the Huang–Rhys factor is 35. That makes the band 0.58 eV wide at half its height in the cold, and 0.71 eV at 300 K. The two states' parabolas cross 4.0 eV up, which is the classical barrier to capture without light. Any error in DD-RSH-CAM's gap passes into these energies. Stiff modes rule the phonons' mean energy, so the Huang–Rhys factor is a lower bound. This hybrid's light wasn't checked against measurement.", "The levels on the other site are only for information, and are from r²SCAN's energies in the first supercell, counted from HSE06's valence-band top. On Y2 it costs 0.14 eV more in mid-gap, and has (+1/−1) at 4.03 eV.", "The charge −2 is stable by only 0.04 eV, which is within this method's error, so it may not be stable at all. In the study in r²SCAN, the last electron at a charge of −2 and −3 is bound hardly more deeply, if at all, than one that traps itself in the perfect crystal, which gains perhaps 0.41 eV with its self-interaction avoided. So it may belong or pass to the host, and those charges may not be stable. In our tests on nine oxides of Zn, Cd or main-group metals, DD-RSH-CAM's gap was always wider than the measured one, by 0.7 eV on average. So this gap may be too wide, and levels may lie nearer one edge or both than is given.", "The functionals r²SCAN, HSE06 and DD-RSH-CAM agree that this defect can turn positive (a donor level) or negative (an acceptor level), and that it is stable at a charge of +1, −1, −2 and −3. A level counts here however deep it is, and needn't dope the crystal. Of the levels that can be compared, (−2/−3) differs most: r²SCAN, HSE06 and DD-RSH-CAM put it 97%, 96% and 91% of the way up their gaps, and differ by 6% of the gap. These results aren't independent: each hybrid starts from r²SCAN's structures and spins and tries no other charge, and r²SCAN takes HSE06's band edges.", "Across a series of dopants on Y's site in this crystal, r²SCAN, HSE06 and DD-RSH-CAM mostly agree on the trend of the levels that all three give as values. Among 10 dopants, 11 pairs of those levels have the same charges and lie at least 5% of the gap apart in some functional, and all three put 9 of these pairs in the same order. That leaves out any level that one of them doesn't settle, on which they may agree less. On whether a dopant can turn positive, negative, both or neither anywhere in the gap, they agree for 6 of the 8 whose stable charges all three give.", "The remaining notes are on the crystal's structure and ground state.", "Only estimates put some other structures of this formula higher, so one may still be lower. They rest partly on a stored DFT result in ABINIT's r²SCAN, shifted by a fit to the scale of our DFT code's r²SCAN, and partly on structures that a learned potential relaxed, and DFT didn't."]}, "run_times": {"this_property": ["Our DFT code, r²SCAN DFPT permittivity and Born charges with their ground state (40 atoms, 3×3×3 k-mesh, further k-points of its own for the field's response): 73 s on 4 vCPUs (AMD EPYC 9R45).", "Our DFT code, RPA@r²SCAN dielectric matrix at one q-point with its ground state (40 atoms, 1 k-point, 2,492 empty bands, 100 eV screening cutoff): 53 s on 16 vCPUs (AMD EPYC).", "Our DFT code, DD-RSH-CAM single point (40 atoms, 2×2×2 k-mesh): 71 s on 16 vCPUs (AMD EPYC).", "Our DFT code, DD-RSH-CAM's screened stand-in single point with band energies (40 atoms, 2×2×2 k-mesh, bands at 2 k-points): 2.0 min on 16 vCPUs (AMD EPYC).", "Our DFT code, r²SCAN single point (40 atoms, 3×3×3 k-mesh): 11 s on 4 vCPUs (Intel Xeon 6975P-C).", "Our DFT code, HSE06 single point with band energies (40 atoms, 2×2×2 k-mesh, bands at 2 k-points): 1.7 min on 16 vCPUs (AMD EPYC).", "Our DFT code, r²SCAN single point with band energies (40 atoms, 32 k-points, bands at 4 k-points): 79 s on 4 vCPUs (AMD EPYC 7R43).", "Our DFT code, r²SCAN DFPT Γ-point phonons, permittivity and Born charges with their ground state (40 atoms, 3×3×3 k-mesh, further k-points of its own for the field's response): 6 s on one H100 GPU.", "pydefect, finite-size charge corrections, 41 runs: 2 to 4 s each on 4 vCPUs, summing to 1.8 min.", "Its runs, timed or not, include those on the perfect crystal, and the semilocal search for the defect's structures."]}}